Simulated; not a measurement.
{"material": "amorphous Ge₂₂Se₃₉Te₃₉", "nominal_atomic_percent": {"Ge": 22.0, "Se": 39.0, "Te": 39.0}, "how_its_cells_were_made": "A learned potential (a NEP) cooled 6 melts of about 100 atoms (starting temperature 1200 K) at 0.7 K/ps, under 0.3 GPa, and another, PET-MAD, annealed them. VASP, in r²SCAN+rVV10 without spin, then relaxed each glass's atoms and volume at 0 K. The melts were cooled under a load, which was chosen to bring six trial glasses near their measured densities. So fast a quench leaves more disorder than a real glass has, and the composition may really crystallise or unmix.", "cells": 6, "density": {"method": "The volume that VASP's r²SCAN+rVV10 gave after the learned potential's quench.", "known_error": "It was about 4% under the measured density in 32 chalcogenide glasses and films.", "g_per_cm3": 4.82}, "thermal_conductivity": {"method": "Calculated by the harmonic theory of Allen and Feldman, in r²SCAN+rVV10 without spin, by our plane-wave PAW DFT code. That relaxed each cell's atoms again at its volume, to 0.003 eV/Å, and found its force constants by perturbation theory, at 300 eV and Γ. They were interpolated to 4×4×4 wavevectors, with the long-ranged forces of the Born charges. Those forces are left out in cell 2, where the filled and empty levels at that k-point, which may be a defect's, lie within 0.5 eV, and the levels there are smeared by 0.05 eV. A mode's diffusivity sums its couplings to the others by the heat flux, and we gave that sum's delta function a Gaussian's standard deviation of 0.32 to 0.33 meV, which is four spacings of the lower half of the modes. The modes have Bose–Einstein statistics, and the structure is frozen at every temperature. Anharmonicity, the long free paths of sound waves, any electrons' heat and a film's interfaces are left out.", "known_error": "It usually reads low, and it failed its check on changes. For about 35 chalcogenide glasses and films at room temperature, it gave a median of about 0.75 of the measured value, and 0.6 to 1.15 for eight in ten. Most bulk selenides read about 0.7, as did Ge₂Sb₂Te₅, the best-measured film, while one laboratory's films and two Te-rich glasses mostly read high. It followed the changes among bulk Ge–Ga–Se glasses, but among like tellurides it did worse than assuming none. Other temperatures are unchecked, and many such glasses soften or crystallise below 600 K.", "numerical_tests": "In tests on about ten chalcogenide cells, another k-point moved the value at 300 K by up to 4%, and the recommended 500 eV by about 1% at most. Leaving out the Born charges' forces lowered it by 2 to 6%. VASP's force constants, with our own sum, gave 7% more in one cell. Twice the atoms moved GeSe₂'s by −1 ± 3%.", "cautions": ["Some of these results are doubtful; see the notes after them."], "at_300_k_w_per_m_k": 0.124, "its_standard_error_over_the_cells": 0.005, "by_cell_at_300_k_w_per_m_k": {"1": 0.111, "2": 0.129, "3": 0.132, "4": 0.123, "5": 0.11, "6": 0.138}, "thermal_diffusivity_at_300_k_mm2_per_s": 0.104, "by_temperature_w_per_m_k": {"100 K": 0.115, "150 K": 0.12, "200 K": 0.122, "250 K": 0.123, "300 K": 0.124, "400 K": 0.125, "500 K": 0.125, "600 K": 0.125}, "notes_on_the_results": {"cautions": ["In cells 2 and 6, some interpolated modes away from Γ are imaginary, and are left out."]}}, "minimum_thermal_conductivity": {"method": "Cahill and Pohl's formula, for comparison, with the speeds of sound from Voigt's averages of VASP's r²SCAN+rVV10 elastic constants. For those a learned potential proposed how the ions follow a strain.", "known_error": "It reads high. For about 35 chalcogenides, the value at 300 K was a median 1.3 times the measured one, and 1.1 to 2.1 for eight in ten. Such cells' Young's moduli average about 14% under the measured ones, so the speeds are probably a little low.", "longitudinal_and_transverse_speeds_km_per_s": [2.12, 1.14], "at_300_k_w_per_m_k": 0.23, "at_high_temperature_w_per_m_k": 0.24}, "thermodynamics": {"method": "Our harmonic sums over the same r²SCAN+rVV10 modes of our DFT code, at constant volume.", "known_error": "They weren't checked against measurements. They leave out anharmonicity, expansion, the glass transition and the configurational entropy.", "heat_capacity_j_per_g_k": {"100 K": 0.191, "150 K": 0.221, "200 K": 0.235, "250 K": 0.243, "300 K": 0.247, "400 K": 0.252, "500 K": 0.254, "600 K": 0.255}, "vibrational_entropy_at_300_k_j_per_k_and_mole_of_atoms": 44.5, "zero_point_energy_mev_per_atom": 23.8}, "vibrations": {"method": "Our sums over the same harmonic r²SCAN+rVV10 modes and Allen–Feldman diffusivities of our DFT code, with the cells pooled. A participation ratio is 1 where all atoms share a mode's energy equally.", "known_error": "They weren't checked against measurements. In four cells of various glasses, VASP's wavenumbers agreed within about 5 cm⁻¹ (root mean square). So small a cell describes the lowest band poorly, and overstates a localised mode's participation ratio.", "columns": ["per cent of the modes", "their mean diffusivity in mm²/s", "per cent of the conductivity at 300 K", "their mean participation ratio at Γ", "per cent of the infrared intensity at Γ, by the Born charges of cells 1, 3, 4, 5 and 6"], "by_wavenumber_per_cm": {"0 to 20": [3.5, 0.425, 14.9, 0.34, 0.5], "20 to 40": [10.8, 0.245, 26.5, 0.41, 1.9], "40 to 60": [12.6, 0.171, 21.6, 0.42, 3.9], "60 to 80": [13.0, 0.127, 16.5, 0.43, 5.2], "80 to 100": [11.0, 0.088, 9.6, 0.36, 5.5], "100 to 120": [6.3, 0.057, 3.5, 0.28, 3.3], "120 to 140": [3.8, 0.031, 1.2, 0.15, 4.4], "140 to 160": [4.1, 0.02, 0.8, 0.11, 4.2], "160 to 180": [6.7, 0.017, 1.1, 0.12, 4.6], "180 to 200": [4.0, 0.009, 0.3, 0.08, 2.8], "200 to 220": [3.5, 0.008, 0.3, 0.06, 6.4], "220 to 240": [4.2, 0.012, 0.4, 0.08, 11.9], "240 to 260": [5.3, 0.025, 1.2, 0.12, 20.4], "260 to 280": [4.6, 0.023, 0.9, 0.13, 12.7], "280 to 300": [4.7, 0.022, 0.9, 0.11, 9.9], "300 to 320": [1.7, 0.017, 0.2, 0.09, 2.4], "320 to 340": [0.1, 0.0, 0.0, 0.06, 0.0]}}, "dielectric_response": {"method": "Perturbation theory in r²SCAN+rVV10 by our DFT code, on one shifted k-point, with the ions' part from the harmonic modes at Γ. One soft mode can dominate that part in a cell, so these are medians over cells 1, 3, 4, 5 and 6.", "known_error": "These weren't checked against measurements, and defect levels in a quenched cell's gap can inflate them. In 99 chalcogenide cells the electronic constant was a median 6% above that of a method in VASP, and the static one 9%. In cells 1, 3, 4, 5 and 6, the program warned that the k-points may be too few for this response.", "electronic_dielectric_constant": 10.3, "static_dielectric_constant": 18.8, "mean_born_charges_e": {"Ge": 2.44, "Se": -1.41, "Te": 0.02}}, "run_times": ["r²SCAN+rVV10 relaxation, perturbation theory with a field and Allen–Feldman sums in our DFT code, 5 runs (100 atoms): 2,709 to 3,391 s each on 16 vCPUs (AMD EPYC).", "r²SCAN+rVV10 relaxation, perturbation theory and Allen–Feldman sums in our DFT code (100 atoms): 3,100 s on 16 vCPUs (AMD EPYC)."]}